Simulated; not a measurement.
{"formula": "CaIn2As2O7", "space_group": "R32", "property": "point defect", "of": {"defect": "O vacancy", "site_is_one_of": [["O", "3b", 0, 0, 0.5], ["O", "18f", -0.0022, 0.2864, 0.2748]]}, "method": {"name": "r²SCAN supercell at one k-point, searched from several starting structures in PBEsol, corrected for its size, and set against HSE06's band edges", "program": "VASP 6.6.1, with our DFT code for the band edges and the permittivity, and pydefect 0.10.1 for the correction", "known_error": "Seven anion vacancies' levels were 0.6 eV from measured ones on average; formation energies were 0.5 eV off for Schottky and Frenkel pairs, nearly all in halides, and a like calculation of neutral oxygen vacancies was 0.8 eV off."}, "notes": ["The remaining notes are on the crystal's structure and ground state.", "The gap in r²SCAN is typically 20 to 30% too narrow, by our tests."], "caution": "Some of these results are doubtful; see the notes after them.", "values": {"stable_charges": null, "transition_levels": null, "formation_energy_with_fermi_level_at_valence_band_top_eV": null, "formation_energy_with_fermi_level_in_mid_gap_eV": null}, "structure": {"cell": {"a": 5.402, "c": 24.955}, "sites": [["Ca", "3a", 0, 0, 0], ["In", "6c", 0, 0, 0.4215], ["As", "6c", 0, 0, 0.2394], ["O", "3b", 0, 0, 0.5], ["O", "18f", -0.0022, 0.2864, 0.2748]], "relaxed_in": "r²SCAN", "starting_structure": "a guess, made by putting other elements into a known structure and scaling its cell"}, "ground_state": {"method": "r²SCAN", "program": "our DFT code", "energy_above_hull_meV_per_atom": 154, "magnetic_order": "none"}, "notes_on_the_results": {"notes": ["By its imaginary polar vibration the perfect crystal would distort at 0 K, and these numbers are for the undistorted form.", "Charges from +2 to 0 were calculated, in a supercell of 48 atoms whose images lie 10.4 Å apart. There, at one mean-value k-point, away from Γ, VASP relaxed seven defect structures with PBEsol, and then, with r²SCAN, the best at each charge that the defect held. A relaxation stops, often at its first step in the second functional, once it is predicted to gain under 4 meV more in the first or 8 meV in the second, and that gain is counted. One that runs out of steps may have up to 50 meV left. The size correction (after Kumagai and Oba) uses a static permittivity taken as 6 to 72 by axis. In our DFT code's perturbation theory with r²SCAN a polar vibration is imaginary, at 51i cm⁻¹, so the crystal has no static permittivity of its own, and that vibration is taken as real and very soft.", "The band edges are HSE06's, by our DFT code, 4.2 eV apart. Aligned by the mean electrostatic potential, HSE06's valence-band top lies 0.59 eV below r²SCAN's, and its conduction-band bottom 0.35 eV above r²SCAN's, whose gap is 3.24 eV with the supercell's settings. Unless it is said below, a deep level stays put while those edges move, so its depth changes by that edge's shift.", "The defect's levels aren't settled, since at a charge of +2 the whole cell rearranged.", "The study goes on without counting those runs of the defect, so none of the numbers below is settled. That leaves no calculated state at a charge of +2, though one there may be stable. It may lie far lower, so any formation energy below may be far too high, and any charge beyond those that were calculated is a guess. Started from the distortion around one of the defect's states, the perfect supercell falls by 0.13 eV in PBEsol, and each state's energy may hold a gain of that kind. The states that are counted give no level in the gap.", "At a charge of 0, its 2 nearest In (at first 1.96 Å away) move about 0.55 Å inwards.", "Formation energy, not settled: −0.21 eV with the Fermi level in mid-gap (−0.21 eV at the valence-band top and −0.21 eV at the conduction-band bottom), under the conditions of growth that favour the defect most, with a chemical potential, counted from the element at 0 K, of −2.11 eV for O, in equilibrium with elemental As and solid As₂O₃ from the Materials Project. Where the energy is below zero, the defect would form until it had moved the Fermi level. These energies put the crystal 154 meV per atom above its competing phases of other formulas, so it is taken as level with them, which narrows the chemical potentials' range or fixes them.", "At a charge of +2 at least one starting structure didn't settle, or rearranged the whole cell, and is left out. It didn't settle on every site, so a lower one may have been missed. No run was made at a negative charge, since the search stops where PBEsol shows no level of the defect's own for more electrons, so such a state isn't ruled out.", "These further numbers aren't settled. A state at a charge of +2 isn't counted, since the whole cell rearranged. If it is counted, then by r²SCAN's own states, at +2, +1 and 0, (+2/0) lies 1.93 eV below the conduction-band bottom. The formation energy in mid-gap is then −0.53 eV, under the conditions of growth that favour the defect most."]}, "run_times": {"this_property": ["Our DFT code, r²SCAN single point (12 atoms, 49 k-points): 5 s on 4 vCPUs (AMD EPYC).", "Our DFT code, HSE06 single point with band energies (12 atoms, 36 k-points, bands at 2 k-points): 35 s on 16 vCPUs (AMD EPYC).", "Our DFT code, r²SCAN single point with band energies (12 atoms, 108 k-points, bands at 4 k-points): 8 s on 4 vCPUs (AMD EPYC).", "Our DFT code, r²SCAN DFPT Γ-point phonons, permittivity and Born charges with their ground state (12 atoms, 49 k-points, further k-points of its own for the field's response): 21 s on 16 vCPUs (AMD EPYC).", "pydefect, finite-size charge corrections, 7 runs: 2 to 4 s each on 4 vCPUs (AMD EPYC), summing to 20 s.", "Its runs, timed or not, include those on the perfect crystal, and any on an element, but not those behind its hull of competing phases."]}}